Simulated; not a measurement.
{"formula": "Er2O2Se", "space_group": "P-3m1", "property": "large polarons", "method": {"name": "r²SCAN, by Fröhlich's model and Feynman's solution of it, from the band masses, the Born charges and the vibrations at Γ", "program": "our DFT code", "known_error": "In our tests on six simple semiconductors and halides, the electrons' coupling lay within 20% of the value that follows from measurements in five (listed by Devreese, arXiv:cond-mat/0004497) and was half of it in CuCl (whose measured phonon we took from memory), and holes, edges of d or f bands and compounds of Pb, Bi or Po weren't tested; none of those tests used our PAW files with 4f in the core."}, "notes": ["Spin–orbit coupling is left out. Where an edge is made of the levels of Se, other than s levels, it can change that carrier's mass severalfold, and the other values change with the mass.", "With 4f held in the core, the band edges are those of the other electrons, and the real crystal may have a 4f level between them.", "Masses are in electron masses, at the polar phonons' energy from each band edge, and α is the Fröhlich coupling. The model leaves out short-range forces, which can trap a carrier whatever its α.", "The remaining notes are on the crystal's structure and ground state.", "Er is calculated as trivalent, with its 4f electrons held in the core, so their moment and levels are left out. Its PAW file is pslibrary's, regenerated with an added f projector that was set by agreement with VASP.", "The gap in r²SCAN is usually too narrow, but the 4f levels that are left out, above all Pr's and Tb's, can really lie inside a wide gap, and make the real one narrower still."], "values": {"electron_frohlich_coupling": 1.59, "electron_polaron_binding_meV": 83, "electron_polaron_mass_m_e": 0.83, "hole_frohlich_coupling": 1.92, "hole_polaron_binding_meV": 101, "hole_polaron_mass_m_e": 1.2, "mean_longitudinal_polar_phonon_meV": 51}, "structure": {"cell": {"a": 3.779, "c": 6.724}, "sites": [["Er", "2d", "1/3", "2/3", 0.2918], ["O", "2d", "1/3", "2/3", 0.6253], ["Se", "1a", 0, 0, 0]], "relaxed_in": "r²SCAN", "starting_structure": "a measured one from the Crystallography Open Database"}, "ground_state": {"method": "r²SCAN", "program": "our DFT code", "energy_above_hull_meV_per_atom": 0, "magnetic_order_without_4f_moments": "none"}, "notes_on_the_results": {"notes": ["ε∞ is 5.09 and ε₀ is 13.1, and 1/ε∞ − 1/ε₀, as a mean over directions, is 0.120. The longitudinal polar modes that screen most lie between 23 and 69 meV.", "Electrons, at K: the conductivity mass is 0.62, and α uses ⟨√m⟩² = 0.62. Summed over the polar modes, α is 1.59, and with a mean phonon of 51 meV the length √(ħ/2mω) is 11.0 Å. The polaron is bound by 82.7 meV, and its mass is 0.83. Another valley at Γ, 0.08 eV further from the gap, is left out.", "Holes, at A: the conductivity mass is 0.76, and α uses ⟨√m⟩² = 0.90, over 2 bands. Summed over the polar modes, α is 1.92, and with a mean phonon of 51 meV the length √(ħ/2mω) is 9.1 Å. The polaron is bound by 101 meV, and its mass is 1.2. With the band's anisotropy, the coupling is taken to add to the polaron's mass as α = 2.18 would in a round band. The bands' mixing, which is left out, would make the polaron heavier. By direction and band, the masses run from about 0.30 to 7.6 or more, so one mass stands for them only roughly.", "The remaining notes are on the crystal's structure and ground state.", "An estimate puts this formula's other structure higher. It rests on a stored DFT result in VASP's r²SCAN, shifted by a fit to the scale of our DFT code's r²SCAN. Only the shift depends on a structure that a learned potential relaxed."]}, "run_times": {"this_property": ["Our DFT code, r²SCAN DFPT Γ-point phonons, permittivity and Born charges with their ground state (5 atoms, 196 k-points, 256-point k-mesh for the field's response in a reduced basis, 864-point k-mesh for the sum of the electric susceptibility): 4.0 min on 4 vCPUs (Intel Xeon).", "Our DFT code, r²SCAN single point with band energies, 4 runs (5 atoms, 144 k-points): from 4 s (bands at 4 k-points) to 6 s (bands at 70 k-points) on 4 vCPUs (AMD EPYC), summing to 20 s.", "Together these used 17 vCPU-minutes."]}}